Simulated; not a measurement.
{"material": "amorphous SiO₂/largely crystalline HfO₂ with an oxide layer of 75% Dy and 25% Lu", "family": "dipole layers between amorphous silica and largely crystalline hafnia", "design": {"dopant": "Dy", "codopant": "Lu", "share": 25}, "added_cations_1e14_per_cm2": {"Dy": 5.44, "Lu": 1.81}, "method": "Learned potentials made this structure. NEP89 quenched the two films, and PET-MAD relaxed them, and then, with every mass set to 25 u, melted the middle of the stack at 5000 K, held it at 3200 K for 4.5 ps, cooled it to 1400 K in 9 ps and then to 100 K, and relaxed it. r²SCAN in our DFT code at 500 eV (PAW, Γ point, dipole correction) then relaxed it for up to 12 steps, towards 0.12 eV/Å. Atoms tagged 0 stayed where the potentials put them, and those tagged 2 moved as one body. The undoped stacks' and crystalline oxides' values were calculated beforehand in our DFT code, with the same PAW files. A threshold shift is the vacuum step of a blank, which is the same stack with a layer of HfO₂, less this stack's. The learned potential is poor for open 4f shells, so it melted Y in place of Dy, and only the DFT relaxation tells the two apart. There Dy is trivalent, with its 4f electrons held in the core, so their levels are left out of the gap.", "check_against_measurements": "This method missed its check: for six elements, differences between mean shifts were 0.32 V off, where 0.25 was allowed and predicting no change gives 0.44. That supports a large change's direction, and not its size. The other quantities are unchecked. Measured with Dy alone, in other stacks: about −0.25 V from a 1 nm cap, of which an unknown share reached the interface (Van Elshocht et al., Journal of Vacuum Science and Technology B 27, 209, 2009). No measured shift was compared for Lu.", "limits": "There is no silicon channel, gate metal or fixed charge, and the layer was put at the interface by hand. The potentials have no explicit long-range electrostatics. PET-MAD's energies favour large dipoles more than r²SCAN's do, so it probably exaggerates differences between layers. The slab's free faces can set its gap. The melt's height is fixed by an assumed volume for each oxide, which the added thickness mostly repeats.", "note": "This is one small glass. Its step scatters from glass to glass by 0.6 to 1.2 V, depending on the layer, so only the mean of many is a prediction. A state's shares are as our DFT code divides it among the atoms, and another division would give other shares.", "caution": "Some of these results are doubtful; see the notes after them.", "zero_of_the_shifts": "The blank only adds HfO₂ to HfO₂, which should shift nothing, yet its vacuum step lies 0.26 ± 0.05 V from that of the stack with no layer, for an unknown cause. So the zero of these shifts is unsure by about that much, and those from the blank were mostly more negative than the measured ones.", "threshold_shift_of_all_cells_V": {"mean": -0.38, "standard_error": 0.07, "cells": 128, "mean_from_the_stack_with_no_layer": -0.116}, "r2SCAN": {"vacuum_step_hafnia_less_silica_eV": -0.126, "slab_gap_eV": 4.033, "highest_filled_state_shares": {"Si": 0.0, "O": 0.95, "Hf": 0.05, "Dy": 0.0, "Lu": 0.0}, "lowest_empty_state_shares": {"Si": 0.11, "O": 0.64, "Hf": 0.12, "Dy": 0.1, "Lu": 0.02}, "threshold_shift_V": -1.266, "largest_force_left_eV_per_angstrom": 0.117, "dopants": {"Dy": {"effective_coordination_number": 5.01, "oxygen_bond_angstrom": 2.242, "share_of_its_oxygens_on_Si": 0.11, "share_of_its_oxygens_on_Hf": 0.93}, "Lu": {"effective_coordination_number": 4.64, "oxygen_bond_angstrom": 2.188, "share_of_its_oxygens_on_Si": 0.4, "share_of_its_oxygens_on_Hf": 0.8}}, "Si_O_Si_bridges": 44, "oxygens_on_one_Si": 8, "O_O_bonds": 0}, "structure_from_the_learned_potentials": {"cell_angstrom": [10.5, 10.5, 29.0], "elements": "Si O O O O O O O O O Si Si O Si O O O O O Si O O Si Si Si O O Si O O O O O Si Si Si Si O O O Si O Si O O Si O Si O O O O O O O Si Si O O Si O Si Si O O Si O O O O O Si Hf Hf O Hf Hf O O O Hf O Hf O O O O O O O O O O O Hf Hf O O O O O O O O O O O Hf O O O Hf O Hf Hf O Hf O O Hf O Hf Hf O O Hf O O Hf O O Hf Hf O Hf O O O Hf O Hf O O Hf Dy O Lu O O Dy O O O O Dy O Lu O Dy Dy O Dy O O", "tags": "01001000000011111010000110011010001111010101011010101011001001100001111011121212221222222221112211222112122112121211121212221112211121211112122111111111111111111111", "positions_angstrom": [[1.001, 0.464, 6.202], [0.692, 9.047, 9.916], [0.733, 9.462, 5.576], [10.414, 1.648, 5.861], [2.778, 9.895, 12.612], [9.079, 9.995, 8.54], [3.467, 5.588, 7.415], [7.79, 6.24, 5.214], [2.524, 7.428, 5.589], [0.857, 7.606, 7.527], [3.625, 1.691, 6.666], [9.263, 5.832, 5.797], [5.045, 0.955, 12.339], [4.213, 10.11, 11.836], [4.213, 3.468, 12.093], [7.044, 7.165, 11.922], [8.511, 5.129, 12.718], [1.061, 4.887, 7.764], [8.242, 9.166, 13.195], [0.24, 6.236, 8.157], [2.949, 3.075, 7.153], [9.174, 3.035, 7.894], [0.988, 7.881, 5.925], [8.187, 4.074, 11.552], [5.538, 7.363, 11.304], [4.939, 6.402, 5.266], [7.831, 2.153, 5.836], [9.275, 1.73, 10.843], [0.208, 10.253, 13.234], [4.55, 7.909, 7.346], [5.209, 2.108, 10.005], [6.599, 3.22, 7.894], [0.977, 0.293, 7.808], [2.572, 4.368, 8.027], [5.318, 2.422, 11.602], [0.087, 10.314, 9.062], [0.479, 7.62, 10.633], [7.702, 9.132, 10.452], [10.41, 6.859, 5.204], [5.049, 8.741, 12.006], [3.802, 6.824, 6.381], [8.034, 2.056, 9.852], [9.294, 2.764, 6.27], [7.885, 4.577, 9.989], [5.089, 1.95, 5.998], [8.159, 8.335, 11.8], [2.784, 4.328, 9.632], [7.906, 3.385, 8.871], [9.576, 3.196, 11.484], [3.947, 0.714, 7.899], [1.896, 9.636, 15.191], [9.305, 6.053, 7.421], [0.032, 1.056, 10.107], [6.349, 5.993, 7.376], [10.404, 6.45, 9.681], [1.556, 9.442, 13.63], [7.565, 9.588, 8.87], [6.233, 4.165, 5.439], [9.969, 0.718, 17.065], [6.339, 5.727, 5.77], [6.504, 0.295, 8.644], [4.978, 0.715, 9.16], [9.111, 0.068, 13.388], [2.498, 0.951, 5.754], [7.126, 8.416, 7.851], [6.422, 2.822, 6.307], [9.533, 4.225, 5.545], [4.659, 6.141, 11.852], [5.587, 7.301, 9.679], [1.851, 4.726, 13.011], [4.166, 10.259, 10.21], [5.906, 7.376, 8.081], [2.599, 1.481, 19.884], [8.85, 3.619, 19.387], [4.662, 1.881, 19.49], [8.818, 7.072, 23.367], [6.316, 0.791, 18.822], [1.815, 8.326, 21.782], [6.883, 9.869, 20.15], [1.818, 0.351, 21.977], [3.567, 9.738, 22.266], [5.317, 8.326, 21.784], [5.054, 6.529, 16.377], [0.07, 5.922, 23.79], [3.567, 3.115, 23.737], [8.818, 5.599, 21.981], [0.067, 8.362, 23.739], [5.316, 3.075, 21.781], [7.063, 3.114, 23.737], [7.067, 8.364, 23.742], [3.569, 0.675, 23.791], [8.627, 5.474, 18.403], [3.459, 4.251, 20.054], [7.694, 3.565, 15.298], [3.568, 4.487, 22.266], [0.067, 9.737, 22.269], [8.649, 0.865, 14.675], [10.349, 4.546, 20.201], [0.068, 3.114, 23.735], [7.066, 0.675, 23.796], [1.818, 3.077, 21.781], [6.984, 6.341, 15.472], [8.826, 8.719, 18.536], [3.568, 5.924, 23.793], [9.502, 3.222, 17.344], [8.816, 8.326, 21.784], [5.319, 0.35, 21.977], [9.576, 0.086, 18.919], [7.306, 0.194, 17.076], [5.316, 5.601, 21.978], [6.344, 7.336, 17.825], [7.067, 9.737, 22.271], [1.664, 6.845, 11.392], [1.819, 7.071, 23.364], [5.353, 3.766, 19.215], [1.72, 4.04, 17.584], [0.976, 2.19, 17.199], [8.816, 0.35, 21.982], [2.666, 1.254, 17.891], [5.318, 1.822, 23.364], [0.641, 1.57, 19.373], [8.817, 1.822, 23.366], [5.317, 7.072, 23.367], [7.066, 5.925, 23.791], [3.213, 10.04, 20.137], [1.935, 8.463, 19.561], [2.602, 6.406, 16.623], [0.068, 0.674, 23.791], [1.818, 1.824, 23.364], [0.967, 6.736, 19.105], [5.045, 9.911, 18.173], [2.599, 5.481, 18.632], [7.066, 4.488, 22.266], [0.216, 9.444, 20.173], [0.068, 4.487, 22.265], [4.583, 5.097, 17.896], [7.046, 4.335, 20.143], [4.546, 5.085, 14.964], [8.205, 1.898, 16.372], [1.82, 5.602, 21.974], [3.055, 5.02, 11.488], [3.563, 8.365, 23.736], [8.816, 3.076, 21.782], [1.1, 7.691, 15.984], [3.486, 9.983, 16.685], [8.316, 1.546, 19.358], [0.178, 6.001, 13.098], [4.588, 8.325, 15.824], [9.699, 7.723, 11.695], [8.914, 5.284, 16.302], [1.68, 2.427, 15.425], [3.52, 7.231, 19.42], [9.641, 7.601, 16.239], [8.702, 0.821, 12.018], [2.362, 4.454, 15.268], [6.765, 3.244, 12.037], [7.735, 8.514, 16.744], [6.589, 2.721, 17.881], [5.445, 8.269, 19.512], [9.417, 6.926, 19.762], [1.151, 7.84, 13.831], [6.445, 4.793, 13.997], [1.781, 8.897, 17.608], [0.386, 5.612, 15.164]]}, "structure_after_r2SCAN": {"cell_angstrom": [10.5, 10.5, 29.0], "elements": "Si O O O O O O O O O Si Si O Si O O O O O Si O O Si Si Si O O Si O O O O O Si Si Si Si O O O Si O Si O O Si O Si O O O O O O O Si Si O O Si O Si Si O O Si O O O O O Si Hf Hf O Hf Hf O O O Hf O Hf O O O O O O O O O O O Hf Hf O O O O O O O O O O O Hf O O O Hf O Hf Hf O Hf O O Hf O Hf Hf O O Hf O O Hf O O Hf Hf O Hf O O O Hf O Hf O O Hf Dy O Lu O O Dy O O O O Dy O Lu O Dy Dy O Dy O O", "tags": "01001000000011111010000110011010001111010101011010101011001001100001111011121212221222222221112211222112122112121211121212221112211121211112122111111111111111111111", "positions_angstrom": [[1.001, 0.464, 6.202], [0.701, 9.06, 9.899], [0.733, 9.462, 5.576], [10.414, 1.648, 5.861], [2.788, 9.951, 12.554], [9.079, 9.995, 8.54], [3.467, 5.588, 7.415], [7.79, 6.24, 5.214], [2.524, 7.428, 5.589], [0.857, 7.606, 7.527], [3.625, 1.691, 6.666], [9.263, 5.832, 5.797], [5.081, 0.971, 12.327], [4.239, 10.131, 11.821], [4.22, 3.471, 12.06], [7.057, 7.177, 11.925], [8.563, 5.167, 12.667], [1.061, 4.887, 7.764], [8.251, 9.19, 13.185], [0.24, 6.236, 8.157], [2.949, 3.075, 7.153], [9.174, 3.035, 7.894], [0.988, 7.881, 5.925], [8.209, 4.095, 11.534], [5.551, 7.376, 11.306], [4.939, 6.402, 5.266], [7.831, 2.153, 5.836], [9.269, 1.738, 10.82], [0.2, 10.287, 13.138], [4.55, 7.909, 7.346], [5.215, 2.119, 9.989], [6.599, 3.22, 7.894], [0.977, 0.293, 7.808], [2.572, 4.368, 8.027], [5.341, 2.439, 11.586], [0.084, 10.323, 9.063], [0.491, 7.633, 10.616], [7.695, 9.132, 10.448], [10.41, 6.859, 5.204], [5.058, 8.753, 12.002], [3.802, 6.824, 6.381], [8.027, 2.054, 9.831], [9.294, 2.764, 6.27], [7.901, 4.587, 9.969], [5.089, 1.95, 5.998], [8.171, 8.35, 11.798], [2.791, 4.324, 9.623], [7.906, 3.385, 8.871], [9.584, 3.2, 11.454], [3.947, 0.714, 7.899], [1.873, 9.741, 15.109], [9.305, 6.053, 7.421], [0.036, 1.073, 10.092], [6.349, 5.993, 7.376], [10.385, 6.471, 9.671], [1.556, 9.504, 13.557], [7.565, 9.588, 8.87], [6.233, 4.165, 5.439], [9.991, 0.855, 16.994], [6.339, 5.727, 5.77], [6.504, 0.295, 8.644], [4.986, 0.723, 9.157], [9.11, 0.105, 13.348], [2.498, 0.951, 5.754], [7.126, 8.416, 7.851], [6.422, 2.822, 6.307], [9.533, 4.225, 5.545], [4.687, 6.144, 11.846], [5.591, 7.305, 9.678], [1.875, 4.756, 12.979], [4.189, 10.262, 10.199], [5.906, 7.376, 8.081], [2.655, 1.6, 19.784], [8.933, 3.783, 19.271], [4.691, 2.025, 19.381], [8.908, 7.21, 23.226], [6.33, 0.931, 18.698], [1.904, 8.464, 21.642], [6.969, 10.022, 19.992], [1.907, 0.489, 21.837], [3.657, 9.876, 22.126], [5.406, 8.464, 21.644], [5.072, 6.676, 16.27], [0.16, 6.06, 23.65], [3.657, 3.253, 23.597], [8.907, 5.737, 21.84], [0.157, 8.5, 23.599], [5.405, 3.213, 21.641], [7.153, 3.252, 23.596], [7.156, 8.502, 23.602], [3.658, 0.813, 23.65], [8.694, 5.635, 18.295], [3.536, 4.406, 19.944], [7.73, 3.682, 15.208], [3.657, 4.625, 22.126], [0.157, 9.874, 22.128], [8.666, 0.932, 14.616], [10.459, 4.688, 20.054], [0.158, 3.251, 23.595], [7.156, 0.812, 23.655], [1.907, 3.214, 21.641], [7.018, 6.459, 15.362], [8.878, 8.849, 18.402], [3.658, 6.062, 23.653], [9.555, 3.378, 17.23], [8.906, 8.464, 21.644], [5.409, 0.488, 21.836], [9.586, 0.222, 18.844], [7.325, 0.32, 16.964], [5.406, 5.739, 21.837], [6.366, 7.482, 17.699], [7.156, 9.875, 22.13], [1.701, 6.857, 11.323], [1.908, 7.209, 23.224], [5.41, 3.904, 19.099], [1.79, 4.147, 17.484], [1.015, 2.302, 17.111], [8.906, 0.488, 21.841], [2.703, 1.376, 17.796], [5.408, 1.96, 23.224], [0.676, 1.665, 19.283], [8.907, 1.96, 23.226], [5.406, 7.21, 23.226], [7.155, 6.063, 23.65], [3.301, 10.155, 20.005], [2.007, 8.601, 19.431], [2.682, 6.518, 16.526], [0.158, 0.812, 23.651], [1.908, 1.961, 23.224], [1.015, 6.899, 18.914], [5.061, 10.062, 18.038], [2.648, 5.608, 18.536], [7.155, 4.626, 22.126], [0.275, 9.552, 20.035], [0.158, 4.625, 22.125], [4.632, 5.226, 17.786], [7.119, 4.472, 20.002], [4.579, 5.185, 14.888], [8.23, 2.035, 16.316], [1.91, 5.739, 21.834], [3.085, 5.025, 11.475], [3.653, 8.503, 23.596], [8.906, 3.214, 21.642], [1.162, 7.807, 15.924], [3.54, 10.179, 16.513], [8.339, 1.73, 19.176], [0.214, 6.033, 13.083], [4.603, 8.464, 15.693], [9.712, 7.746, 11.677], [8.943, 5.42, 16.2], [1.736, 2.499, 15.344], [3.571, 7.348, 19.321], [9.694, 7.732, 16.106], [8.667, 0.825, 11.97], [2.427, 4.54, 15.23], [6.781, 3.275, 12.005], [7.775, 8.654, 16.624], [6.584, 2.845, 17.721], [5.468, 8.434, 19.376], [9.485, 7.105, 19.645], [1.198, 7.898, 13.756], [6.474, 4.91, 13.94], [1.908, 9.036, 17.481], [0.446, 5.692, 15.132]]}, "notes_on_the_results": {"known_limit": "Where our DFT code holds a lanthanide's 4f shell in the core, it uses pslibrary's PAW files with an added f projector. That projector was set by agreement with VASP, so a repeat in VASP isn't wholly independent. "}, "run_times": ["melt and quench of 2 cells with the learned potential PET-MAD, 64 runs (164 atoms): 1,991 to 6,834 s each on 4 vCPUs (AMD EPYC, Intel Xeon).", "r²SCAN relaxation in our DFT code, 128 runs (164 atoms): 151 to 884 s each on 16 vCPUs (AMD EPYC, Intel Xeon).", "HSE06 single point in our DFT code, 4 runs (164 atoms): 485 to 964 s each on 16 vCPUs (AMD EPYC, Intel Xeon)."]}